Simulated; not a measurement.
{"formula": "InGaN2", "space_group": "Pmc2_1", "property": "orbital make-up of the electronic states", "method": {"name": "r²SCAN, with Löwdin's projections of the states", "program": "our DFT code", "known_error": "In our tests on 61 crystals, our DFT code and VASP agreed within 0.05 eV on a centre and 1 point on a share nine times in ten, but another choice of orbitals often changes a share by 10 to 60% of itself, and typically moves a centre by 0.1 eV, or by 0.3 for an early metal's d and 0.7 for a metal's p."}, "notes": ["Our DFT code projects the states on free atoms' orbitals, made orthogonal by Löwdin's method, and our own script averages over energy, so counts and shares are approximate.", "A shell's centre is the mean energy of the middle 80% of its filled states, over all its element's atoms, and its marks are the means around their 10% and 90% points. Its count includes its share of the bonds, so a formally empty shell has one too.", "What a shell has below the lowest energy that is counted, as in the 2s bands of N, O and F, is left out, so its count can be short.", "Energies are from the valence-band top, and states are counted down to −12 eV, or −17 for In 5s and Ga 4s. A shell may have gaps between its marks, so its centre is a mean and needn't be a level. Weight in a distant band can pull a mark far out, and the centre too.", "The shares of the highest filled and the lowest empty state are means over any states that are degenerate with them. Those within 0.3 eV can differ, since a flatter band nearby can outweigh that state.", "These states are calculated without spin–orbit coupling, which would split In 5p."], "caution": "Some of these results are doubtful; see the notes after them.", "values": {"filled_shells": {"In 5s": {"electrons_per_atom": 0.8, "centre_eV": -5.72, "lower_mark_eV": -14.4, "upper_mark_eV": -2.7}, "In 5p": {"electrons_per_atom": 0.9, "centre_eV": -3.01, "lower_mark_eV": -7.8, "upper_mark_eV": -1.0}, "Ga 4s": {"electrons_per_atom": 0.8, "centre_eV": -7.33, "lower_mark_eV": -15.7, "upper_mark_eV": -3.5}, "Ga 4p": {"electrons_per_atom": 1.0, "centre_eV": -3.46, "lower_mark_eV": -8.6, "upper_mark_eV": -1.5}, "N 2p": {"electrons_per_atom": 4.2, "centre_eV": -2.6, "lower_mark_eV": -5.5, "upper_mark_eV": -0.8}}, "shares_within_0.3_eV_of_the_valence_band_top_percent": {"N 2p": 92, "In 5p": 2, "Ga 4p": 1, "the rest": 5}, "shares_within_0.3_eV_of_the_conduction_band_bottom_percent": {"In 5s": 29, "Ga 4s": 19, "N 2p": 13, "In 5p": 2, "Ga 4p": 1, "the rest": 36}, "shares_of_the_highest_filled_state_percent": {"N 2p": 94, "In 5p": 1, "the rest": 5}, "shares_of_the_lowest_empty_state_percent": {"In 5s": 33, "Ga 4s": 23, "N 2p": 3, "In 5p": 1, "the rest": 41}}, "structure": {"cell": {"a": 3.344, "b": 5.855, "c": 5.452}, "sites": [["In", "2a", 0, 0.1736, 0], ["Ga", "2b", 0.5, 0.3394, 0.499], ["N", "2a", 0, 0.1838, 0.6014], ["N", "2b", 0.5, 0.3573, 0.1423]], "relaxed_in": "r²SCAN", "starting_structure": "an ordered model of a disordered alloy, made by putting other elements into a structure from the Materials Project or the Crystallography Open Database and relaxing it with the learned potential PET-OMat"}, "ground_state": {"method": "r²SCAN", "program": "our DFT code", "energy_above_hull_meV_per_atom": 33, "magnetic_order": "none"}, "notes_on_the_results": {"notes": ["At the conduction-band bottom the band is so light that few k-points lie near it, so the shares within 0.3 eV of it may be off by 10 points.", "The rest of the states lies in shells that aren't named, such as most elements' outer s, or in no orbital, as between the atoms. At the lowest empty state it is so large that the named shells are a poor description.", "The remaining notes are on the crystal's structure and ground state.", "At its size, the gap in r²SCAN is typically 20 to 40% too narrow, by our tests, and can be under half the real one."]}, "run_times": {"this_property": ["Our DFT code, r²SCAN single point with density of states (8 atoms, 270 k-points, 1,700-point k-mesh for the density of states): 15 s on 16 vCPUs (AMD EPYC)."]}}